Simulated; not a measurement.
{"formula": "NbFe4Al3", "space_group": "P4/mmm", "property": "optical response and colour of a metal", "method": {"name": "r²SCAN", "program": "dft", "known_error": "In our tests on 21 metals, its reflectance near 633 nm missed the measured one by 4 percentage points in the median, but by 19 to 28 in copper, TiN and AuAl₂, and in an earlier test by 38 in VN."}, "notes": ["The spectrum is that of independent particles, without local fields or spin–orbit coupling. The free electrons' damping isn't calculated, but taken as 0.1 eV. The transitions between bands are smeared by 0.1 eV, and their lifetimes, which would smooth peaks and dips, are left out.", "A reflectance is a flat surface's at normal incidence, and the colour is that of its mirror reflection in daylight. They and ε are means over polarisations. The film is free-standing and has that mean ε, and the sunlight is AM1.5G. The sphere is far smaller than the wavelength, and a value for a range is a mean over photon energy. The dip is the lowest clear local minimum from 390 to 750 nm, and its place is only rough.", "These are the figures of the magnetic order that is given, and can change much with that order. The plasma energy and colour can be far off if the moments are false.", "The lowest plasmon is taken as the first energy at which ε₁ rises through zero with an ε₂ under 2, or under 5 if that zero is sharp. The strongest peak of energy loss can lie far higher. Over 8 eV ε₁ often grazes zero, so the plasmon can be many eV wide, and another zero could have counted. Its energy hasn't been tested against measurement.", "The remaining notes are on the crystal's structure and ground state.", "r²SCAN puts the magnetic metals Cr, Fe and Co too low in energy beside many of their compounds, so one that has been made can seem unstable, most of all where that element is among its competing phases.", "r²SCAN can give a metal moments that are too large, or that the real one lacks, and can choose the wrong order."], "structure": {"cell": {"a": 4.208, "c": 5.854}, "sites": [["Nb", "1a", 0, 0, 0], ["Fe", "4i", 0, 0.5, 0.2571], ["Al", "1b", 0, 0, 0.5], ["Al", "1c", 0.5, 0.5, 0], ["Al", "1d", 0.5, 0.5, 0.5]], "relaxed_in": "r²SCAN", "starting_structure": "a calculated one from the Alexandria database"}, "values": {"unscreened_plasma_energy_of_free_electrons_eV": 3.65, "least_unscreened_plasma_energy_over_polarisations_eV": 1.75, "polarisation_of_plasmon_and_onset": "across c", "lowest_plasmon_eV": 19.68, "interband_onset_eV": null, "reflectance_percent": {"450 nm": 49, "550 nm": 51, "633 nm": 47, "650 nm": 46}, "permittivity_at_633_nm": {"ε1": 10, "ε2": 18}, "dip_in_reflectance": {"wavelength_nm": 670, "reflectance_percent": 46}, "interband_ε2": {"0.5 eV": 41, "0.75 eV": 32, "1 eV": 26, "1.25 eV": 20, "1.5 eV": 19, "2 eV": 19, "3 eV": 19, "5 eV": 10}, "colour_CIELAB": {"L*": 76, "a*": -3, "b*": 0, "C*": 3}, "sunlight_absorbed_by_an_opaque_piece_percent": 47, "daylight_through_a_10_nm_film_percent": 21, "width_of_hyperbolic_range_eV": 0.0, "absorption_of_a_small_sphere_in_water_um2_per_um3": {"400 to 700 nm": 11, "700 to 1350 nm": 5.8}, "mean_interband_ε2_from_800_to_2500_nm": 26}, "ground_state": {"method": "r²SCAN", "program": "dft", "energy_above_hull_meV_per_atom": 97, "magnetic_order": "antiferromagnetic"}, "notes_on_the_results": {"notes": ["The free electrons' plasma energy is 3.65 eV (4.3 across c and 1.8 along c). The plasmon is given for light polarised across c, where the crystal conducts best. That polarisation's ε₁ first rises through zero at 1.49 eV, but with an ε₂ of 19 that is too damped to count as a plasmon. The lowest zero that is sharp, or has little loss, is the plasmon at 19.68 eV.", "Up to 8 eV, the mean ε₂ of the transitions between bands has a local peak of 21 at 2.4 eV. For light polarised across c, the ε₂ of the transitions between bands is already over 1 at 0.3 eV, the lowest energy that is looked at, so no onset is given. A clear window, in which it stays under 1 just above the plasmon, is looked for only where the plasmon lies under 5 eV.", "At 633 nm, depending on the polarisation, it reflects 45% across c and 51% along c, a contrast of 7 points by the unrounded values.", "The absorption of a small sphere of it in water has no strong, clear peak between 0.5 and 5 eV, but rises to 50 μm² per μm³ by 5 eV. The sphere's plasmon needs ε₁ near −3.5 and a small ε₂.", "From 2.98 eV to 4.26 eV, ε₁ is negative for one polarisation and positive for another, and that is the widest of several such stretches. But to count as hyperbolic it has to be larger in size than ε₂ in both, and no such range is 0.05 eV wide. Within that stretch it comes nearest at 3.22 eV, where ε is 3.4 + 15i across c and −5.1 + 21i along c."]}, "run_times": {"this_property": ["r²SCAN single point with independent-particle optics (8 atoms, 864 k-points, 104 bands, k·p interpolation between the k-points, spin-polarised): 3.1 min on 4 vCPUs (AMD EPYC)."]}}